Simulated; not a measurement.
{"formula": "MoP2", "space_group": "C2/m", "property": "optical response and colour of a metal", "method": {"name": "r²SCAN", "program": "dft", "known_error": "In our tests on 21 metals, its reflectance near 633 nm missed the measured one by 4 percentage points in the median, but by 19 to 28 in copper, TiN and AuAl₂, and in an earlier test by 38 in VN."}, "notes": ["The spectrum is that of independent particles, without local fields or spin–orbit coupling. The free electrons' damping isn't calculated, but taken as 0.1 eV. The transitions between bands are smeared by 0.1 eV, and their lifetimes, which would smooth peaks and dips, are left out.", "A reflectance is a flat surface's at normal incidence, and the colour is that of its mirror reflection in daylight. They and ε are means over polarisations. The film is free-standing and has that mean ε, and the sunlight is AM1.5G. The sphere is far smaller than the wavelength, and a value for a range is a mean over photon energy. The dip is the lowest clear local minimum from 390 to 750 nm, and its place is only rough.", "The lowest plasmon is taken as the first energy at which ε₁ rises through zero with an ε₂ under 2, or under 5 if that zero is sharp. The strongest peak of energy loss can lie far higher. Over 8 eV ε₁ often grazes zero, so the plasmon can be many eV wide, and another zero could have counted. Its energy hasn't been tested against measurement."], "caution": "The crystal's structure or ground state is in some doubt; see the notes after the results.", "values": {"unscreened_plasma_energy_of_free_electrons_eV": 2.67, "least_unscreened_plasma_energy_over_polarisations_eV": 1.88, "polarisation_of_plasmon_and_onset": "in the direction in which the crystal conducts best", "lowest_plasmon_eV": 22.52, "interband_onset_eV": null, "reflectance_percent": {"450 nm": 44, "550 nm": 46, "633 nm": 46, "650 nm": 45}, "permittivity_at_633_nm": {"ε1": 21, "ε2": 14}, "dip_in_reflectance": {"wavelength_nm": 730, "reflectance_percent": 40}, "interband_ε2": {"0.5 eV": 12, "0.75 eV": 16, "1 eV": 19, "1.25 eV": 14, "1.5 eV": 11, "2 eV": 15, "3 eV": 15, "5 eV": 20}, "colour_CIELAB": {"L*": 73, "a*": 0, "b*": 1, "C*": 1}, "sunlight_absorbed_by_an_opaque_piece_percent": 54, "daylight_through_a_10_nm_film_percent": 24, "width_of_hyperbolic_range_eV": 0.0, "absorption_of_a_small_sphere_in_water_um2_per_um3": {"400 to 700 nm": 6.2, "700 to 1350 nm": 3.7}, "mean_interband_ε2_from_800_to_2500_nm": 15}, "structure": {"cell": {"a": 8.479, "b": 3.17, "c": 7.489, "beta": 119.23}, "sites": [["Mo", "4i", 0.1582, 0, 0.2065], ["P", "4i", 0.1391, 0, 0.5254], ["P", "4i", 0.3982, 0, 0.096]], "relaxed_in": "r²SCAN", "starting_structure": "a calculated one from the Alexandria database"}, "ground_state": {"method": "r²SCAN", "program": "dft", "energy_above_hull_meV_per_atom": 35, "magnetic_order": "none"}, "notes_on_the_results": {"notes": ["The free electrons' plasma energy is 2.67 eV (3.8 at 16° from c, 2.0 at 14° from a and 1.9 along b). The plasmon is given for light polarised in the direction in which the crystal conducts best. That polarisation's ε₁ first rises through zero at 0.70 eV, but with an ε₂ of 30 that is too damped to count as a plasmon. The lowest zero that is sharp, or has little loss, is the plasmon at 22.52 eV.", "Up to 8 eV, the mean ε₂ of the transitions between bands has local peaks of 18 at 1.0 eV and 24 at 4.3 eV. For light polarised in the direction in which the crystal conducts best, the ε₂ of the transitions between bands is already over 1 at 0.3 eV, the lowest energy that is looked at, so no onset is given. A clear window, in which it stays under 1 just above the plasmon, is looked for only where the plasmon lies under 5 eV.", "At 633 nm, depending on the polarisation, the reflectance runs from 41 to 51%, a contrast of 10 points.", "Between 0.5 and 5 eV, a small sphere of it in water absorbs with its most prominent peak at 1.58 eV, where its cross-section for each volume is 5.2 μm² per μm³ and ε is 3.8 + 11i for the polarisation that absorbs most. By 5 eV that cross-section has risen further, to 26. The sphere's plasmon needs ε₁ near −3.5 and a small ε₂.", "From 4.78 eV to 5.43 eV, ε₁ is negative for one polarisation and positive for another, and that is the widest of several such stretches. But to count as hyperbolic it has to be larger in size than ε₂ in both, and no such range is 0.05 eV wide. Within that stretch it comes nearest at 5.12 eV, where ε is −2.6 + 21i at 19° from a and 2.2 + 18i at 11° from c.", "The remaining notes are on the crystal's structure and ground state.", "The crystal lies 35 meV per atom above another structure of this formula, one from the Materials Project in space group Cmc2_1."]}, "run_times": {"this_property": ["r²SCAN single point with independent-particle optics (6 atoms, 756 k-points, 63 bands, k·p interpolation between the k-points): 43 s on 4 vCPUs (AMD EPYC)."]}}